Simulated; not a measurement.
{"formula": "AgIn2PSe2", "space_group": "I-4m2", "property": "self-trapping of a carrier as a small polaron", "of": {"carrier": "hole"}, "method": {"name": "r²SCAN+rVV10 supercell at one k-point, searched from several distortions in PBEsol, with the carrier's self-interaction avoided by taking its energy from an orbital of the distorted, neutral cell and its forces from a run with a twentieth of it", "program": "VASP 6.6.1, with our DFT code for the permittivities", "known_error": "In 34 cases in oxides and halides, of which only three were free holes, it agreed with measurement on whether a carrier traps itself."}, "notes": ["A starting distortion around a single atom was calculated for Se, Ag and P, and for no other element.", "The remaining notes are on the crystal's structure and ground state.", "r²SCAN+rVV10 puts Cu's and Ag's filled d levels too high, so such a compound's gap is typically 0.6 to 1.1 eV too narrow, and can close."], "values": {"trapping_energy_eV": 0.0}, "structure": {"cell": {"a": 4.18, "c": 18.456}, "sites": [["Ag", "2a", 0, 0, 0], ["In", "4e", 0, 0, 0.3289], ["P", "2c", 0, 0.5, 0.25], ["Se", "4f", 0, 0.5, 0.5865]], "relaxed_in": "r²SCAN+rVV10", "starting_structure": "a calculated one, made by putting other elements into a structure from the Materials Project or the Crystallography Open Database and relaxing it with the learned potential PET-OMat"}, "ground_state": {"method": "r²SCAN+rVV10", "program": "our DFT code", "energy_above_hull_meV_per_atom": 16, "magnetic_order": "none"}, "notes_on_the_results": {"notes": ["The supercell has 54 atoms, and its images lie 12.5 Å apart. In that cell, at one mean-value k-point, away from Γ, VASP relaxed six starting distortions with PBEsol, in which none bound the hole, and then the likeliest of them with r²SCAN+rVV10. In r²SCAN+rVV10, at that k-point, the undistorted cell's highest filled orbital is 49% on Se, 35% on Ag, 10% on P and 5% on In, counting only what lies within spheres about the atoms.", "No self-trapped hole was found. From the likeliest starting structure it spread too far to count as localised in both functionals, even when the forces that it exerts on the atoms were artificially increased. So the trapping energy is given as 0. A large polaron, wider than the cell, isn't ruled out."]}, "run_times": {"this_property": ["Our DFT code, r²SCAN single point, 2 runs (6 atoms): 8 s (64 k-points) and 12 s (243 k-points) on 4 vCPUs (AMD EPYC).", "Our DFT code, r²SCAN single point with band energies, 3 runs (6 atoms, 144 k-points): from 10 s (bands at 3 k-points) to 20 s (bands at 92 k-points) on 4 vCPUs (AMD EPYC), summing to 41 s.", "Our DFT code, r²SCAN DFPT permittivity and Born charges with their ground state (6 atoms, 64 k-points): 3.1 min on 4 vCPUs (AMD EPYC).", "Our DFT code, r²SCAN DFPT Γ-point phonons with their ground state (6 atoms, 64 k-points): 12 min on 4 vCPUs (AMD EPYC).", "pydefect, finite-size charge corrections: 2 s on 4 vCPUs (AMD EPYC)."]}}